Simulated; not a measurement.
{"formula": "RbKNbCl6", "space_group": "P-31c", "property": "effective masses", "method": {"name": "r²SCAN+rVV10 without spin–orbit coupling or phonons, as the bare bands' conductivity masses, averaged over each edge's carriers at 300 K", "program": "The DFT code and BoltzTraP2 26.3.1"}, "notes": ["A carrier's mass is the harmonic mean over directions.", "The distance to the next band is the least at one k-point, among the states within 0.1 eV of the edge.", "The masses are averaged over magnetic domains.", "A density-of-states mass is that of one band with both spins which would hold as many carriers.", "The moments are held in their order, which a real crystal may have lost at 300 K. Another order, even of nearly the same energy, can halve or double a heavy mass.", "The remaining notes are on the crystal's structure and ground state.", "Without a U, the gap in r²SCAN+rVV10 of a compound with moments on an open d shell can be several times too narrow.", "r²SCAN+rVV10 can choose the wrong magnetic order, or give one to a crystal that really has none."], "caution": "Some of these results are doubtful; see the notes after them.", "structure": {"cell": {"a": 7.506, "c": 11.854}, "sites": [["Rb", "2b", 0, 0, 0], ["K", "2c", "1/3", "2/3", 0.25], ["Nb", "2d", "2/3", "1/3", 0.25], ["Cl", "12i", 0.0674, 0.4064, 0.6312]], "relaxed_in": "r²SCAN+rVV10", "starting_structure": "a calculated one from the Alexandria database"}, "values": {"electron_mass_mₑ": 13, "electron_masses_by_direction_mₑ": {"in the ab plane": 14, "along c": 12}, "electron_density_of_states_mass_mₑ": 6.0, "effective_density_of_conduction_states_at_300_K_per_cm3": 3.7e+20, "conduction_bottom_at": "Γ", "distance_to_the_next_conduction_band_of_its_spin_eV": 0.0, "distance_to_the_conduction_bottom_of_the_other_spin_eV": 0.44, "hole_mass_mₑ": 9.4, "hole_masses_by_direction_mₑ": {"in the ab plane": 11, "along c": 7.3}, "hole_density_of_states_mass_mₑ": 5.6, "effective_density_of_valence_states_at_300_K_per_cm3": 3.4e+20, "valence_top_at": "Γ", "distance_to_the_next_valence_band_of_its_spin_eV": 0.0, "distance_to_the_valence_top_of_the_other_spin_eV": 2.48}, "ground_state": {"method": "r²SCAN+rVV10", "program": "dft", "energy_above_hull_meV_per_atom": 74, "magnetic_order": "ferromagnetic", "kind_of_order_is_decided_in_this_method": false}, "notes_on_the_results": {"notes": ["The gap of these bands, 0.47 eV, is well under HSE06's, 1.65, so their edges may be other states than the real ones, or have other shapes.", "The remaining notes are on the crystal's structure and ground state.", "The magnetic order is undecided, since the lowest states are too close to rank with confidence. The spins lie 7.3 Å or more apart and hardly couple, so they would be paramagnetic at all but the lowest temperatures.", "A distortion to a lower symmetry strains the crystal by up to 0.3% and shifts atoms by up to 0.04 Å, which is averaged out in the structure that is given."], "on_the_method": {"known_error": "We have no test on magnets or on bands as narrow as its electrons' and holes', whose masses depend strongly on the functional, and whose real carriers often hop as small polarons."}}, "run_times": {"this_property": ["r²SCAN+rVV10 single point with band energies, 5 runs (18 atoms, 75 k-points, spin-polarised): from 29 s (bands at 12 k-points) to 2.0 min (bands at 320 k-points) on 16 vCPUs, summing to 4.8 min.", "BoltzTraP2, band interpolation and Boltzmann transport (18 atoms, 8 bands, 192 irreducible k-points): 4 s on 4 vCPUs (AMD EPYC).", "Together these used 76 vCPU-minutes."]}}